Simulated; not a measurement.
{"formula": "VFeCoRu", "space_group": "Pmmm", "property": "optical response and colour of a metal", "method": {"name": "r²SCAN", "program": "dft", "known_error": "In our tests on 21 metals, its reflectance near 633 nm missed the measured one by 4 percentage points in the median, but by 19 to 28 in copper, TiN and AuAl₂, and in an earlier test by 38 in VN."}, "notes": ["The spectrum is that of independent particles, without local fields or spin–orbit coupling. The free electrons' damping isn't calculated, but taken as 0.1 eV. The transitions between bands are smeared by 0.1 eV, and their lifetimes, which would smooth peaks and dips, are left out.", "A reflectance is a flat surface's at normal incidence, and the colour is that of its mirror reflection in daylight. They and ε are means over polarisations. The film is free-standing and has that mean ε, and the sunlight is AM1.5G. The sphere is far smaller than the wavelength, and a value for a range is a mean over photon energy. The dip is the lowest clear local minimum from 390 to 750 nm, and its place is only rough.", "These are the figures of the magnetic order that is given, and can change much with that order. The plasma energy and colour can be far off if the moments are false.", "The lowest plasmon is taken as the first energy at which ε₁ rises through zero with an ε₂ under 2, or under 5 if that zero is sharp. The strongest peak of energy loss can lie far higher. Over 8 eV ε₁ often grazes zero, so the plasmon can be many eV wide, and another zero could have counted. Its energy hasn't been tested against measurement.", "The remaining notes are on the crystal's structure and ground state.", "r²SCAN puts the magnetic metals Cr, Fe and Co too low in energy beside many of their compounds, so one that has been made can seem unstable, most of all where that element is among its competing phases.", "r²SCAN can give a metal moments that are too large, or that the real one lacks, and can choose the wrong order."], "caution": "The crystal's structure or ground state is in some doubt; see the notes after the results.", "values": {"unscreened_plasma_energy_of_free_electrons_eV": 4.65, "least_unscreened_plasma_energy_over_polarisations_eV": 3.7, "polarisation_of_plasmon_and_onset": "along a", "lowest_plasmon_eV": 14.64, "interband_onset_eV": null, "reflectance_percent": {"450 nm": 59, "550 nm": 59, "633 nm": 59, "650 nm": 59}, "permittivity_at_633_nm": {"ε1": 5.3, "ε2": 32}, "dip_in_reflectance": {"wavelength_nm": 480, "reflectance_percent": 57}, "interband_ε2": {"0.5 eV": 54, "0.75 eV": 37, "1 eV": 32, "1.25 eV": 33, "1.5 eV": 43, "2 eV": 32, "3 eV": 28, "5 eV": 9.0}, "colour_CIELAB": {"L*": 81, "a*": 1, "b*": 0, "C*": 1}, "sunlight_absorbed_by_an_opaque_piece_percent": 39, "daylight_through_a_10_nm_film_percent": 14, "width_of_hyperbolic_range_eV": 0.0, "absorption_of_a_small_sphere_in_water_um2_per_um3": {"400 to 700 nm": 8.5, "700 to 1350 nm": 3.5}, "mean_interband_ε2_from_800_to_2500_nm": 38}, "structure": {"cell": {"a": 2.96, "b": 4.02, "c": 4.226}, "sites": [["V", "1a", 0, 0, 0], ["Fe", "1g", 0, 0.5, 0.5], ["Co", "1d", 0.5, 0, 0.5], ["Ru", "1f", 0.5, 0.5, 0]], "relaxed_in": "r²SCAN", "starting_structure": "a calculated one from the Alexandria database"}, "ground_state": {"method": "r²SCAN", "program": "dft", "energy_above_hull_meV_per_atom": 137, "magnetic_order": "ferromagnetic"}, "notes_on_the_results": {"notes": ["The free electrons' plasma energy is 4.65 eV (5.2 along a, 4.9 along b and 3.7 along c). The plasmon is given for light polarised along a, where the crystal conducts best. That polarisation's ε₁ first rises through zero at 1.05 eV, but with an ε₂ of 27 that is too damped to count as a plasmon. The lowest zero that is sharp, or has little loss, is the plasmon at 14.64 eV.", "Up to 8 eV, the mean ε₂ of the transitions between bands has a local peak of 43 at 1.5 eV. For light polarised along a, the ε₂ of the transitions between bands is already over 1 at 0.3 eV, the lowest energy that is looked at, so no onset is given. A clear window, in which it stays under 1 just above the plasmon, is looked for only where the plasmon lies under 5 eV.", "At 633 nm, depending on the polarisation, it reflects 58% along a, 60% along b and 58% along c, a contrast of 2 points.", "The absorption of a small sphere of it in water has no strong, clear peak between 0.5 and 5 eV, but rises to 53 μm² per μm³ by 5 eV. The sphere's plasmon needs ε₁ near −3.5 and a small ε₂.", "From 2.28 eV to 3.18 eV, ε₁ is negative for one polarisation and positive for another, and that is the widest of several such stretches. But to count as hyperbolic it has to be larger in size than ε₂ in both, and no such range is 0.05 eV wide. Within that stretch it comes nearest at 2.83 eV, where ε is 2.0 + 33i along a, 3.6 + 30i along b and −3.1 + 26i along c.", "The remaining notes are on the crystal's structure and ground state.", "The crystal's relaxation moved far from the starting structure."]}, "run_times": {"this_property": ["r²SCAN single point with independent-particle optics (4 atoms, 4,224 k-points, 2,112-point k-mesh for the optics, 74 bands, k·p interpolation between the k-points, spin-polarised): 1.9 min on 16 vCPUs (Intel Xeon)."]}}